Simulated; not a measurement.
{"formula": "Na2LiCeBr6", "space_group": "P2_1/c", "property": "relaxed structure and formation energy", "method": {"name": "r²SCAN+U (U = 1 eV on Ce)", "program": "dft", "known_error": "On oxides and halides of Ce and uranium in our tests, it missed measured formation enthalpies by 0.04 eV per atom on average."}, "notes": ["A learned potential took the relaxation's first steps, and DFT finished it. No distortion of lower symmetry was looked for, except any that an order of spins or orbitals brings, so the crystal may be unstable against one.", "The hull is built from a list of measured and predicted phases of these elements, in the same method. Most of those were relaxed by a learned potential and then loosely by DFT, which in a few left the potential's cell as it was.", "The energies of the metals with a U, and of O₂, F₂ and Cl₂, each have a shift that is fitted to measured formation enthalpies.", "A label such as Br1 counts that element's sites, in the structure's order.", "The formation energy is relative to bcc Na, bcc Li, Ce's fitted energy and solid Br₂.", "Our list of phases has no other structure of this formula, so none was compared.", "The electrons with a U may settle in several states, and this is the lowest that a search found in this cell. The moment on Ce is the spin alone, without the orbital moment, which opposes the spin and is usually larger.", "In our tests on UO₂, CeO₂ and CeF₃, the gap in r²SCAN+U was about 1 to 3 eV too narrow (against the measured gaps in Chen and Kaltsoyannis, J. Phys. Chem. C 126, 11426, 2022; Lukens et al., Chemical Science, 2023; and Itoh et al., Journal of Luminescence, 2009).", "r²SCAN+U can choose the wrong magnetic order, or give one to a crystal that really has none."], "caution": "Some of these results are doubtful; see the notes after them.", "values": {"formation_energy_eV_per_atom": -1.935, "energy_above_hull_meV_per_atom": 34, "band_gap_eV": 2.14, "gap_is_direct": true, "least_direct_gap_eV": 2.14, "density_g_per_cm3": 3.82, "volume_Å3_per_atom": 29.23, "magnetic_order": "ferromagnetic", "kind_of_order_is_decided_in_this_method": false, "net_moment_μB_per_formula_unit": 1.0, "dimensions_of_bonding": 3, "is_polar": false, "nearest_neighbours_Å": {"Li–Br": 2.7, "Ce–Br": 2.9, "Na–Br": 3.0}, "neighbours": {"Na": "7 Br (6 at 3.00 to 3.30 and 1 at 3.69 Å) [1 more Br at 4.10 Å]", "Li": "6 Br (2 at 2.70, 2 at 2.71 and 2 at 2.94 Å) [LiBr₆ octahedron]", "Ce": "6 Br (2 at 2.90 and 4 at 2.92 Å) [CeBr₆ octahedron, angles 87 to 93°]", "Br1": "1 Li at 2.71 Å, 1 Ce at 2.90 Å and 3 Na (1 at 3.00, 1 at 3.30 and 1 at 3.69 Å)", "Br2": "1 Li at 2.70 Å, 1 Ce at 2.92 Å and 2 Na at 3.04 and 3.19 Å", "Br3": "1 Ce at 2.92 Å, 1 Li at 2.94 Å and 2 Na at 3.00 and 3.01 Å"}, "lowest_mixture_of_other_formulas": [{"formula": "CeBr3", "space_group": "P6_3/m", "share_of_atoms": 0.4, "formation_energy_eV_per_atom": -2.246, "structure_is_from": "the Materials Project"}, {"formula": "NaBr", "space_group": "Fm-3m", "share_of_atoms": 0.4, "formation_energy_eV_per_atom": -1.807, "structure_is_from": "the Materials Project"}, {"formula": "LiBr", "space_group": "P6_3mc", "share_of_atoms": 0.2, "formation_energy_eV_per_atom": -1.743, "structure_is_from": "the Materials Project"}], "energy_above_that_mixture_meV_per_atom": 34}, "structure": {"cell": {"a": 7.11, "b": 7.606, "c": 12.721, "beta": 121.81}, "sites": [["Na", "4e", 0.1994, 0.0911, 0.7386], ["Li", "2a", 0, 0, 0], ["Ce", "2d", 0.5, 0, 0.5], ["Br", "4e", 0.0989, 0.1947, 0.4293], ["Br", "4e", 0.2361, 0.6788, 0.4244], ["Br", "4e", 0.3947, 0.056, 0.2471]], "relaxed_in": "r²SCAN+U (U = 1 eV on Ce)", "before_relaxation": {"source": "a calculated one from the Alexandria database", "space_group": "P2_1/c", "cell": {"a": 7.197, "b": 7.643, "c": 12.859, "beta": 121.83}, "sites": [["Na", "4e", 0.1997, 0.0867, 0.7375], ["Li", "2a", 0, 0, 0], ["Ce", "2d", 0.5, 0, 0.5], ["Br", "4e", 0.1053, 0.1972, 0.431], ["Br", "4e", 0.2319, 0.6828, 0.4239], ["Br", "4e", 0.3941, 0.0562, 0.2492]]}}, "notes_on_the_results": {"notes": ["Through its 7 Br, Na shares a face with 1 Li, edges with 3 Na, 1 Li and 3 Ce, and corners with 4 Na, 2 Li and 1 Ce. Through its 6 Br, Li shares faces with 2 Na, edges with 2 Na, and corners with 4 Na and 6 Ce. Through its 6 Br, Ce shares edges with 6 Na, and corners with 2 Na and 6 Li.", "The LiBr in the mixture lies 7 meV per atom below its usual form, which is in space group Fm-3m (COD 9008664).", "The magnetic order is undecided, since the lowest states are too close to rank with confidence. The spins lie 7.1 Å or more apart and hardly couple, so they would be paramagnetic at all but the lowest temperatures.", "Occupations of the f shells' natural orbitals, out of 1 for each spin, with U = 1 eV on Ce: Ce, majority 1.00, 0.04, 0.03 × 2, 0.01 × 3 and minority 0.02 × 3, 0.01 × 3, 0.00.", "The band gap is direct, at Γ. Both edges of the gap belong to the majority spin."]}, "run_times": {"relaxation_and_ground_state": ["The learned potential PET-MAD, first guess at the structure, which DFT may not use (20 atoms): 13 s on 4 vCPUs (AMD EPYC).", "r²SCAN+U single point, 10 runs (spin-polarised): from 14 s (20 atoms, 12 k-points, light settings) to 4.5 min (40 atoms, 36 k-points) on 16 vCPUs (Intel Xeon), summing to 14 min.", "r²SCAN+U single point, 6 runs (20 atoms, light settings): from 32 s (12 k-points) to 69 s (16 k-points, spin-polarised) on 4 vCPUs (Intel Xeon), summing to 5.4 min.", "r²SCAN+U search for the lowest filling of the orbitals, 2 runs (20 atoms, 4 k-points, spin-polarised, light settings): 48 s to 6.3 min each on 4 vCPUs (Intel Xeon).", "r²SCAN+U relaxation (20 atoms, 24 k-points, spin-polarised, 6 steps): 1.7 min on 16 vCPUs (Intel Xeon).", "r²SCAN+U single point with band energies, 2 runs (20 atoms, 72 k-points, spin-polarised): 59 s (bands at 27 k-points) and 2.2 min (bands at 54 k-points) on 16 vCPUs (Intel Xeon).", "Together these used 5.9 vCPU-hours."]}}